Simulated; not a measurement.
{"formula": "SrSi7P10", "space_group": "P1", "property": "point defect", "of": {"defect": "P vacancy", "site": ["P", "1a", 0.5452, 0.1608, 0.9139]}, "method": {"name": "DD-RSH-CAM supercell at one k-point, with the atoms held where r²SCAN left them after a search in PBEsol, and corrected for its size", "program": "VASP 6.6.1, with our DFT code for the band gap and the permittivities, and pydefect 0.10.1 for the correction", "known_error": "Seven anion vacancies' levels were 0.2 eV from measured ones on average."}, "caution": "Some of these results are doubtful; see the notes after them.", "structure": {"cell": {"a": 6.185, "b": 8.095, "c": 8.193, "alpha": 106.77, "beta": 99.14, "gamma": 105.19}, "sites": [["Sr", "1a", -0.0001, 0.0031, 0.0009], ["Si", "1a", 0.0431, 0.8233, 0.4481], ["Si", "1a", 0.2342, 0.5837, 0.0865], ["Si", "1a", 0.4197, 0.2963, 0.7406], ["Si", "1a", 0.4875, 0.6384, 0.5226], ["Si", "1a", 0.5702, 0.0096, 0.363], ["Si", "1a", 0.6662, 0.3803, 0.1713], ["Si", "1a", 0.9501, 0.4617, 0.6196], ["P", "1a", 0.1027, 0.3513, 0.8182], ["P", "1a", 0.2136, 0.7252, 0.6468], ["P", "1a", 0.28, 0.092, 0.4569], ["P", "1a", 0.3508, 0.4269, 0.2509], ["P", "1a", 0.443, 0.8462, 0.081], ["P", "1a", 0.5452, 0.1608, 0.9139], ["P", "1a", 0.6722, 0.5546, 0.7285], ["P", "1a", 0.7579, 0.9046, 0.5586], ["P", "1a", 0.8392, 0.2518, 0.3473], ["P", "1a", 0.9161, 0.6389, 0.1644]], "relaxed_in": "r²SCAN", "starting_structure": "a calculated one from the Open Quantum Materials Database"}, "values": {"host_band_gap_eV": 1.36, "stable_charges": [1, 0, -1], "transition_levels": [{"charges": "+1/0", "above_valence_band_eV": 0.86, "below_conduction_band_eV": 0.5}, {"charges": "0/-1", "above_valence_band_eV": 1.12, "below_conduction_band_eV": 0.24}]}, "ground_state": {"method": "r²SCAN", "program": "our DFT code", "energy_above_hull_meV_per_atom": 0, "magnetic_order": "none"}, "notes_on_the_results": {"notes": ["Charges from +3 to −1 were calculated, in a supercell of 54 atoms whose images lie 9.5 Å apart. There, at one mean-value k-point, away from Γ, VASP relaxed 14 defect structures with PBEsol, and then, with r²SCAN, the best at each charge that the defect held. A relaxation stops, often at its first step in the second functional, once it is predicted to gain under 4 meV more in the first or 8 meV in the second, and that gain is counted. One that runs out of steps may have up to 50 meV left. The size correction (after Kumagai and Oba) uses a static permittivity of 14.8 to 19.0 by axis. Of two sites it is on the one that is lowest at a charge of +3, by 0.45 eV in PBEsol. Its other charges were started only there, and on another site its levels may differ. Of the ten sites that P has, only three were calculated.", "VASP then ran DD-RSH-CAM on three of the defect's structures and on the perfect cell, with the atoms held. Those are the states that were stable in r²SCAN or might become so, and the hybrid hasn't tested any other charge. The valence-band top is the perfect cell's highest level, moved by r²SCAN's step from its k-point to the true top, and the gap of 1.4 eV is DD-RSH-CAM's by our DFT code. DD-RSH-CAM's share of exact exchange falls from 100% at short range to 10% at long range, which is the inverse of the crystal's electronic permittivity, and is half way between at 0.4 Å.", "As the Fermi level rises through the gap, the defect's charge goes from +1 to 0, then −1. (+1/0) lies 0.86 eV above the valence-band top and 0.50 eV below the conduction-band bottom. (0/−1) lies 1.12 eV above the valence-band top and 0.24 eV below the conduction-band bottom.", "Counting from the valence-band top, the study from r²SCAN's energies, in HSE06's gap of 1.4 eV, has (+1/0) at 0.84 eV; (0/−1) at 1.16 eV. That puts (+1/0) 0.52 eV and (0/−1) 0.20 eV below HSE06's conduction-band bottom.", "At a charge of +1, its 2 nearest Si (at first 2.19 Å away) move about 0.15 Å inwards. At a charge of 0, with one unpaired electron and 54% of the atoms' spin on two Si, its 2 nearest Si (at first 2.19 Å away) move about 0.2 Å inwards. At a charge of −1, its 2 nearest Si (at first 2.19 Å away) move by 0.1 to 0.4 Å inwards.", "It didn't settle on every site, so a lower one may have been missed.", "The remaining notes are on the crystal's structure and ground state.", "At its size, the gap in r²SCAN is typically 20 to 40% too narrow, by our tests, and can be under half the real one."]}, "run_times": {"this_property": ["Our DFT code, r²SCAN DFPT permittivity and Born charges with their ground state (18 atoms, 80 k-points, further k-points of its own for the field's response): 1.7 min on 16 vCPUs (AMD EPYC).", "Our DFT code, RPA@r²SCAN dielectric matrix at one q-point with its ground state (18 atoms, 2 k-points, 1,529 empty bands, 150 eV screening cutoff): 50 s on 16 vCPUs (AMD EPYC).", "Our DFT code, DD-RSH-CAM single point (18 atoms, 45 k-points): 3.1 min on 32 vCPUs (AMD EPYC).", "Our DFT code, DD-RSH-CAM's screened stand-in single point with band energies (18 atoms, 45 k-points, bands at 5 k-points): 4.0 min on 32 vCPUs (AMD EPYC).", "Our DFT code, r²SCAN single point (18 atoms, 36 k-points): 31 s on 4 vCPUs (AMD EPYC).", "Our DFT code, HSE06 single point with band energies (18 atoms, 45 k-points, bands at 5 k-points): 3.4 min on 32 vCPUs (AMD EPYC).", "Our DFT code, r²SCAN single point with band energies (18 atoms, 60 k-points, bands at 4 k-points): 13 s on 16 vCPUs (AMD EPYC).", "Our DFT code, r²SCAN DFPT Γ-point phonons, permittivity and Born charges with their ground state (18 atoms, 80 k-points, further k-points of its own for the field's response): 3.3 min on 16 vCPUs (AMD EPYC).", "pydefect, finite-size charge corrections, 15 runs: 2 to 5 s each on 4 vCPUs (AMD EPYC), summing to 44 s.", "Its runs, timed or not, include those on the perfect crystal, and the semilocal search for the defect's structures."]}}